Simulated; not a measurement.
{"formula": "InN0.938As0.062", "space_group": "P6_3mc", "property": "random alloy", "of": {"alloy": "InN1-xAsx", "x": 0.062}, "method": {"name": "r²SCAN on a special quasirandom cell of 96 atoms, at 0 K and without the entropy of mixing; the gap is HSE06's without spin–orbit coupling, self-consistent on one k-point, plus what a dense mesh adds in the end members, and with degenerate band edges averaged", "program": "The DFT code, and icet 4.0 for the arrangement", "known_error": "In our tests on seven alloys with a gap and no moments, whose interaction parameters were between 0 and 0.25 eV, those lay 0.03 eV from measured or fitted values on average, usually above."}, "notes": ["In our tests two codes' mixing energies differed by up to 1.3 meV per atom, which here would be 0.04 eV in the interaction parameter.", "The cell holds only 3 As atoms, so it is a rough stand-in for a random alloy.", "The distances are means over each shared site's 4 nearest atoms.", "Our list of phases has no other structure of this formula, so none was compared."], "values": {"band_gap_eV": null, "end_members_gaps_in_this_structure_eV": {"InN": 0.67, "InAs": 0.39}, "mixing_energy_meV_per_atom": 46.9, "interaction_parameter_eV_per_shared_site": 1.599, "formation_energy_eV_per_atom": -0.071, "density_g_per_cm3": 6.8, "volume_Å3_per_atom": 16.2, "volume_above_vegards_law_percent": -0.3, "mean_nearest_neighbour_distances_Å": {"In–N": 2.17, "In–As": 2.51}}, "structure": {"cell": {"a": 3.591, "c": 5.803}, "sites": [["In", "2b", "1/3", "2/3", 0], [{"N": 0.938, "As": 0.062}, "2b", "1/3", "2/3", 0.3789]], "relaxed_in": "r²SCAN", "starting_structure": "one between the relaxed InN and InAs, both begun in the structure of InN, which is a measured one from the Crystallography Open Database"}, "ground_state": {"method": "r²SCAN", "program": "dft", "energy_above_hull_meV_per_atom": 47}, "notes_on_the_results": {"notes": ["Its gap in HSE06 has no value. Taken as they stand, this cell's levels give 0.30 eV, but the s-like level lies among the p-like ones, so the gap is within about 0.1 eV of zero, and may be inverted.", "The structure is the supercell's average, in InN's symmetry, and the atoms lie up to 0.37 Å from its sites. A learned potential took the relaxation's first steps, and DFT finished it.", "The formation energy is relative to tetragonal In, N₂ molecules and black As (not its usual form)."]}, "run_times": {"this_property": ["r²SCAN single point, 9 runs (4 atoms): from 3 s (600 k-points, light settings) to 13 s (192 k-points) on 4 vCPUs (AMD EPYC), summing to 71 s.", "r²SCAN relaxation, 2 runs (4 atoms): 7 s (847 k-points, 5 steps) and 10 s (196 k-points, 4 steps) on 4 vCPUs (AMD EPYC).", "r²SCAN relaxation, 2 runs: 8 s (4 atoms, 4,332 k-points, 3 steps) and 76 s (96 atoms, 2×2×2 k-mesh, 4 steps) on 16 vCPUs (AMD EPYC).", "r²SCAN single point with band energies, 6 runs (4 atoms): from 3 s (847 k-points, bands at 3 k-points) to 10 s (245 k-points, bands at 112 k-points) on 4 vCPUs (AMD EPYC), summing to 36 s.", "r²SCAN single point with band energies (96 atoms, 1 k-point, bands at 1 k-point): 18 s on 16 vCPUs (AMD EPYC).", "The learned potential PET-MAD, first guess at the structure, which DFT may not use (4 atoms): 13 s on 4 vCPUs (AMD EPYC).", "The learned potential PET-MAD, relaxations of the shaken end members, with the choice of their supercell (96 atoms): 46 s on 4 vCPUs (AMD EPYC).", "HSE06 single point with band energies, 4 runs (4 atoms, bands at 1 k-point): from 12 s (24 k-points) to 19 s (196 k-points) on 16 vCPUs (AMD EPYC), summing to 63 s.", "icet and the learned potential PET-MAD, search for a special quasirandom structure, and its relaxation to start DFT from (96 atoms): 59 s on 4 vCPUs (AMD EPYC).", "r²SCAN+SOC single point with band energies, 2 runs (4 atoms, 24 k-points, bands at 1 k-point): 7 to 12 s each on 4 vCPUs (AMD EPYC).", "r²SCAN+SOC single point with band energies (96 atoms, 1 k-point, bands at 1 k-point): 63 s on 16 vCPUs (AMD EPYC).", "HSE06 single point with unfolded bands (96 atoms, 1 k-point, bands at 1 k-point): 10 min on 16 vCPUs (AMD EPYC).", "Together these used 4.1 vCPU-hours.", "Its runs, timed or not, include those on its pure end members."]}}